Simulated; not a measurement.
{"material": "KSbO₃/Sr₀.₅Pb₀.₅HfO₃ on KTaO₃(001)", "family": "junctions of perovskite oxides", "design": {"substrate": "KTaO3", "face": "001", "first": "KSbO3", "second": "Sr0.5Pb0.5HfO3"}, "method": "PAW at 520 eV. Each layer is relaxed in r²SCAN as a strained bulk crystal. Its band edges are those of a dielectric-dependent hybrid, which is PBE0 with its share of exact exchange set once to the inverse of the layer's electronic permittivity in r²SCAN. r²SCAN adds the shifts from a finer k-mesh and from spin–orbit coupling. The potentials at the atoms of an r²SCAN superlattice line up the two layers, whose middles are held while the interfaces relax, and the barriers are the mean of its two interfaces'.", "check_against_measurements": {"summary": "The barrier for holes was compared with five measured junctions (Schafranek et al., 2011; Treske et al., 2015; Baniecki et al., 2017; Kim et al., 2019; Hoffmann et al., 2026), which are too few for a verdict. Two of the five are photoemission values that their authors think 0.3 and 0.4 eV too small, and two more junctions were left out since laboratories disagree. Its mean error was 0.58 eV in a value, more than the measured values' mean size of 0.34 eV, and 0.43 eV in a change between two junctions, which beats predicting no change (0.73 eV) only through one of the five. Two barriers calculated as 1.1 eV were measured as 0.16 and 0.30 eV, and one calculated as −0.54 eV as 0.15 eV. HSE06, which hadn't been chosen beforehand, did better on the same five, with 0.37 eV in a value and 0.16 eV in a change. The barrier for electrons did worse than predicting no change, with a mean error of 1.2 eV on six junctions, whose values were derived from valence offsets and gaps, or from tunnelling fits that their authors call underestimates (Kim et al., 2017 and 2019; Cho et al., 2021). Alloys and the gaps are unchecked.", "properties": {"barrier for holes": {"bar": "missed, with too few cases, an error in a change of 0.43 eV, against a bar of 0.35 and 0.73 for predicting no change, and an error in a value of 0.58 eV, against a bar of 0.17", "least_change_taken_as_resolved": "0.75 eV"}}, "failed": {"barrier for electrons": "an error in a change of 0.83 eV, against a bar of 0.13 and 0.27 for predicting no change"}}, "no_result": "A layer has next to no gap in r²SCAN, so it has no permittivity to set the hybrid by.", "run_times": ["r²SCAN relaxation of a strained layer in the DFT code, 4 runs (20 atoms): 24 to 46 s each on 16 vCPUs (AMD EPYC).", "r²SCAN bands and permittivity of a strained layer in the DFT code, with no result: 8 s on 16 vCPUs (AMD EPYC).", "r²SCAN bands and permittivity of a strained layer in the DFT code (20 atoms): 212 s on 16 vCPUs (Intel Xeon).", "r²SCAN relaxation of the superlattice (120 atoms): 340 s on 16 vCPUs (Intel Xeon)."]}